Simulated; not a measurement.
{"material": "amorphous SiO₂/largely crystalline HfO₂ with an oxide layer of 75% Nb and 25% Th", "family": "dipole layers between amorphous silica and largely crystalline hafnia", "design": {"dopant": "Nb", "codopant": "Th", "share": 25}, "added_cations_1e14_per_cm2": {"Nb": 5.44, "Th": 1.81}, "method": "Learned potentials made this structure. NEP89 quenched the two films, and PET-MAD relaxed them, and then, with every mass set to 25 u, melted the middle of the stack at 5000 K, held it at 3200 K for 4.5 ps, cooled it to 1400 K in 9 ps and then to 100 K, and relaxed it. r²SCAN at 500 eV (PAW, Γ point, dipole correction) then relaxed it for up to 12 steps, towards 0.12 eV/Å. Atoms tagged 0 stayed where the potentials put them, and those tagged 2 moved as one body. The undoped stacks' and crystalline oxides' values were calculated beforehand in the DFT code, with the same PAW files. A threshold shift is the vacuum step of a blank, which is the same stack with a layer of HfO₂, less this stack's.", "check_against_measurements": "This method missed its check: for six elements, differences between mean shifts were 0.32 V off, where 0.25 was allowed and predicting no change gives 0.44. That supports a large change's direction, and not its size. The other quantities are unchecked. No measured shift was compared for Nb. No measured shift was compared for Th.", "limits": "There is no silicon channel, gate metal or fixed charge, and the layer was put at the interface by hand. The potentials have no explicit long-range electrostatics. PET-MAD's energies favour large dipoles more than r²SCAN's do, so it probably exaggerates differences between layers. The slab's free faces can set its gap. The melt's height is fixed by an assumed volume for each oxide, which the added thickness mostly repeats.", "note": "This is one small glass. Its step scatters from glass to glass by 0.6 to 1.2 V, depending on the layer, so only the mean of many is a prediction. A state's shares are as the DFT code divides it among the atoms, and another division would give other shares.", "zero_of_the_shifts": "The blank only adds HfO₂ to HfO₂, which should shift nothing, yet its vacuum step lies 0.26 ± 0.05 V from that of the stack with no layer, for an unknown cause. So the zero of these shifts is unsure by about that much, and those from the blank were mostly more negative than the measured ones. This layer's mean shift is negative from the blank and positive from the stack with no layer, so the calculation doesn't show which way it moves a threshold.", "threshold_shift_of_all_cells_V": {"mean": -0.131, "standard_error": 0.058, "cells": 126, "mean_from_the_stack_with_no_layer": 0.15}, "r2SCAN": {"vacuum_step_hafnia_less_silica_eV": -1.633, "slab_gap_eV": 3.313, "highest_filled_state_shares": {"O": 0.95, "Si": 0.01, "Hf": 0.01, "Nb": 0.02, "Th": 0.01}, "lowest_empty_state_shares": {"O": 0.31, "Si": 0.0, "Hf": 0.05, "Nb": 0.63, "Th": 0.01}, "threshold_shift_V": -0.011, "largest_force_left_eV_per_angstrom": 0.34, "dopants": {"Nb": {"effective_coordination_number": 4.56, "oxygen_bond_angstrom": 1.921, "share_of_its_oxygens_on_Si": 0.19, "share_of_its_oxygens_on_Hf": 0.46}, "Th": {"effective_coordination_number": 6.2, "oxygen_bond_angstrom": 2.37, "share_of_its_oxygens_on_Si": 0.29, "share_of_its_oxygens_on_Hf": 0.29}}, "Si_O_Si_bridges": 44, "oxygens_on_one_Si": 8, "O_O_bonds": 0}, "structure_from_the_learned_potentials": {"cell_angstrom": [10.5, 10.5, 30.0], "elements": "O Si Si O O Si Si O O Si O O Si O O O O O Si O O O O O O O O O Si O O Si O O O Si Si O O O Si O O O Si O O Si O O Si Si Si O Si O O O O Si O O Si Si Si O Si Si O O O O O O Hf O Hf Hf O O O O Hf Hf O Hf O O O O O O Hf Hf O O Hf Hf O O Hf O O Hf Hf O O O O Hf Hf O O Hf O O Hf O O O O O Hf O O Hf O Hf O Hf O O O O Hf O O O Hf O O O O Hf Nb O O O O O O O O Nb O O O O O O O Nb O O O Nb Nb Nb O Th Th", "tags": "011101000001011010001111010101010000000011110111101000111001010111011001112211222121221112221211221122122221111211211122121212111222221211221121111111111111111111111111111", "positions_angstrom": [[0.079, 10.281, 7.842], [8.809, 4.028, 11.647], [7.144, 6.612, 9.751], [1.211, 3.447, 9.945], [1.404, 2.57, 7.638], [6.901, 3.845, 9.109], [5.028, 10.358, 7.207], [2.867, 2.865, 5.528], [10.083, 4.404, 7.862], [9.795, 4.608, 6.251], [2.537, 8.238, 8.611], [8.119, 3.725, 10.191], [1.362, 2.436, 6.017], [10.455, 9.503, 15.685], [4.836, 4.348, 12.116], [9.0, 10.304, 5.683], [8.762, 6.803, 9.816], [5.268, 10.115, 8.786], [1.043, 3.939, 8.438], [8.203, 4.44, 5.899], [8.809, 9.084, 9.188], [6.606, 5.907, 11.118], [1.194, 1.562, 11.816], [0.618, 8.472, 10.295], [4.459, 1.349, 6.903], [9.678, 0.206, 13.02], [0.972, 0.906, 5.627], [6.142, 7.888, 9.614], [0.024, 10.211, 6.205], [1.881, 4.22, 12.218], [4.045, 9.175, 6.674], [4.972, 2.94, 11.328], [6.815, 3.069, 7.682], [0.403, 8.743, 5.684], [2.076, 5.134, 8.044], [9.358, 0.05, 8.895], [3.682, 5.298, 8.265], [0.218, 3.483, 5.49], [10.279, 6.094, 5.801], [7.656, 1.917, 5.564], [4.938, 5.762, 11.314], [8.267, 0.149, 16.802], [1.945, 6.534, 10.937], [5.9, 1.972, 12.209], [0.621, 7.326, 6.424], [4.154, 5.554, 9.853], [1.81, 9.23, 18.572], [5.211, 9.145, 10.141], [5.982, 9.801, 11.44], [2.228, 7.192, 6.213], [10.126, 6.181, 14.522], [4.264, 2.882, 6.374], [7.805, 0.562, 6.428], [8.265, 0.832, 7.974], [10.109, 1.215, 11.806], [5.648, 3.196, 9.894], [6.841, 5.43, 8.662], [6.435, 10.212, 6.424], [4.238, 3.925, 7.632], [0.998, 5.557, 11.889], [4.31, 6.599, 7.512], [3.663, 8.723, 10.672], [3.308, 7.849, 7.222], [1.957, 2.891, 11.287], [2.228, 7.997, 10.188], [9.696, 0.767, 10.294], [7.058, 3.302, 6.112], [9.893, 7.891, 9.332], [4.772, 6.878, 12.443], [5.545, 3.432, 5.495], [0.199, 7.421, 8.008], [9.372, 2.597, 12.146], [10.256, 4.537, 18.611], [9.806, 1.937, 18.734], [4.182, 3.788, 22.984], [0.3, 3.791, 24.459], [5.777, 9.037, 20.382], [3.206, 7.271, 19.18], [5.598, 5.543, 22.501], [3.068, 5.538, 22.696], [2.742, 0.287, 24.507], [9.675, 7.186, 20.691], [6.846, 2.037, 24.085], [0.576, 5.43, 20.384], [8.32, 5.538, 22.696], [6.847, 9.037, 24.085], [9.692, 0.338, 20.803], [2.096, 5.538, 19.157], [2.571, 7.208, 17.172], [7.992, 7.287, 24.508], [5.551, 3.791, 24.456], [5.595, 2.041, 22.499], [0.572, 2.048, 20.352], [1.597, 9.036, 24.086], [9.745, 9.204, 18.834], [9.621, 3.739, 20.796], [1.597, 5.537, 24.087], [4.184, 7.288, 22.986], [7.651, 5.525, 18.871], [10.111, 1.796, 15.375], [1.597, 2.037, 24.084], [0.301, 0.291, 24.458], [10.049, 5.042, 11.326], [9.434, 3.788, 22.984], [9.433, 7.29, 22.985], [0.3, 7.293, 24.461], [0.346, 2.042, 22.501], [4.336, 9.064, 18.978], [6.979, 0.215, 20.405], [3.243, 3.818, 19.216], [5.939, 5.569, 20.394], [3.069, 9.037, 22.696], [6.162, 7.782, 15.851], [5.885, 2.052, 20.374], [7.992, 0.287, 24.507], [1.746, 3.688, 20.699], [8.471, 7.438, 19.055], [4.453, 0.304, 20.843], [2.742, 7.285, 24.509], [3.068, 2.04, 22.695], [6.633, 4.503, 15.269], [8.319, 9.039, 22.696], [0.677, 8.187, 17.052], [2.743, 3.787, 24.51], [4.463, 7.303, 20.883], [9.432, 0.289, 22.983], [1.72, 4.29, 15.107], [3.239, 0.347, 19.16], [6.954, 7.376, 20.516], [4.182, 0.289, 22.984], [5.55, 0.292, 24.457], [0.348, 5.543, 22.502], [8.319, 2.039, 22.695], [5.55, 7.291, 24.46], [0.602, 9.15, 20.373], [0.347, 9.041, 22.5], [4.453, 2.035, 18.955], [1.937, 2.088, 18.649], [6.847, 5.537, 24.086], [5.597, 9.041, 22.502], [4.597, 5.614, 18.936], [4.241, 5.876, 14.989], [7.993, 3.787, 24.509], [8.451, 0.359, 18.953], [8.432, 3.737, 18.951], [9.802, 6.978, 17.678], [5.21, 10.443, 16.8], [3.472, 2.391, 11.063], [7.139, 8.975, 18.447], [7.95, 4.44, 12.998], [8.554, 3.479, 16.934], [7.019, 3.8, 20.489], [4.768, 0.027, 13.906], [2.732, 5.611, 15.903], [7.308, 2.106, 18.814], [7.395, 9.816, 14.5], [1.788, 0.339, 20.582], [2.936, 4.228, 17.216], [7.625, 1.792, 14.389], [0.577, 6.36, 13.203], [1.692, 7.454, 20.551], [9.237, 0.219, 14.946], [9.786, 4.61, 14.975], [8.685, 6.886, 14.408], [0.798, 6.724, 15.579], [6.611, 9.48, 16.475], [6.227, 0.318, 13.103], [8.094, 3.527, 14.927], [4.529, 3.806, 20.857], [0.539, 3.298, 16.781], [6.378, 6.432, 14.065]]}, "structure_after_r2SCAN": {"cell_angstrom": [10.5, 10.5, 30.0], "elements": "O Si Si O O Si Si O O Si O O Si O O O O O Si O O O O O O O O O Si O O Si O O O Si Si O O O Si O O O Si O O Si O O Si Si Si O Si O O O O Si O O Si Si Si O Si Si O O O O O O Hf O Hf Hf O O O O Hf Hf O Hf O O O O O O Hf Hf O O Hf Hf O O Hf O O Hf Hf O O O O Hf Hf O O Hf O O Hf O O O O O Hf O O Hf O Hf O Hf O O O O Hf O O O Hf O O O O Hf Nb O O O O O O O O Nb O O O O O O O Nb O O O Nb Nb Nb O Th Th", "tags": "011101000001011010001111010101010000000011110111101000111001010111011001112211222121221112221211221122122221111211211122121212111222221211221121111111111111111111111111111", "positions_angstrom": [[0.079, 10.281, 7.842], [8.814, 3.978, 11.537], [7.139, 6.627, 9.712], [1.18, 3.397, 9.928], [1.404, 2.57, 7.638], [6.894, 3.864, 9.078], [5.028, 10.358, 7.207], [2.867, 2.865, 5.528], [10.083, 4.404, 7.862], [9.795, 4.608, 6.251], [2.537, 8.238, 8.611], [8.146, 3.667, 10.091], [1.362, 2.436, 6.017], [10.371, 9.139, 15.373], [4.838, 4.388, 12.106], [9.0, 10.304, 5.683], [8.756, 6.816, 9.81], [5.268, 10.115, 8.786], [1.043, 3.939, 8.438], [8.203, 4.44, 5.899], [8.804, 9.099, 9.224], [6.595, 5.899, 11.068], [1.193, 1.596, 11.871], [0.613, 8.508, 10.288], [4.459, 1.349, 6.903], [9.632, 0.046, 12.779], [0.972, 0.906, 5.627], [6.115, 7.884, 9.593], [0.024, 10.211, 6.205], [1.89, 4.268, 12.137], [4.045, 9.175, 6.674], [4.963, 2.977, 11.308], [6.815, 3.069, 7.682], [0.403, 8.743, 5.684], [2.076, 5.134, 8.044], [9.358, 0.05, 8.895], [3.682, 5.298, 8.265], [0.218, 3.483, 5.49], [10.279, 6.094, 5.801], [7.656, 1.917, 5.564], [4.919, 5.78, 11.257], [8.225, -0.02, 16.479], [1.923, 6.541, 10.856], [5.886, 1.988, 12.15], [0.621, 7.326, 6.424], [4.128, 5.553, 9.837], [1.904, 9.28, 18.006], [5.186, 9.143, 10.123], [5.961, 9.802, 11.398], [2.228, 7.192, 6.213], [10.102, 5.992, 14.374], [4.264, 2.882, 6.374], [7.805, 0.562, 6.428], [8.265, 0.832, 7.974], [10.12, 1.2, 11.746], [5.633, 3.264, 9.879], [6.846, 5.446, 8.624], [6.435, 10.212, 6.424], [4.238, 3.925, 7.632], [0.972, 5.565, 11.782], [4.31, 6.599, 7.512], [3.632, 8.76, 10.661], [3.308, 7.849, 7.222], [1.952, 2.901, 11.269], [2.213, 8.025, 10.175], [9.772, 0.846, 10.21], [7.058, 3.302, 6.112], [9.895, 7.904, 9.332], [4.767, 6.939, 12.331], [5.545, 3.432, 5.495], [0.199, 7.421, 8.008], [9.341, 2.559, 12.131], [10.473, 4.203, 18.118], [9.943, 1.728, 18.306], [4.358, 3.623, 22.512], [0.476, 3.626, 23.986], [5.931, 8.863, 19.944], [3.46, 7.004, 18.746], [5.773, 5.378, 22.029], [3.244, 5.373, 22.224], [2.918, 0.122, 24.034], [9.813, 7.092, 20.371], [7.021, 1.872, 23.612], [0.68, 5.366, 19.792], [8.495, 5.373, 22.224], [7.022, 8.872, 23.612], [9.872, 0.144, 20.338], [2.301, 5.35, 18.723], [2.747, 7.096, 16.768], [8.167, 7.121, 24.036], [5.727, 3.626, 23.984], [5.77, 1.876, 22.027], [0.783, 1.878, 19.884], [1.773, 8.87, 23.614], [9.846, 9.022, 18.325], [9.77, 3.587, 20.314], [1.772, 5.372, 23.614], [4.359, 7.123, 22.513], [7.9, 5.363, 18.425], [10.192, 1.454, 15.081], [1.772, 1.872, 23.612], [0.476, 0.126, 23.985], [10.048, 4.991, 11.22], [9.609, 3.623, 22.512], [9.608, 7.124, 22.512], [0.476, 7.127, 23.988], [0.522, 1.877, 22.028], [4.434, 8.814, 18.609], [7.145, 0.04, 20.002], [3.395, 3.608, 18.784], [6.139, 5.384, 19.949], [3.245, 8.872, 22.224], [6.016, 7.726, 15.696], [6.032, 1.879, 19.924], [8.168, 0.122, 24.035], [1.889, 3.524, 20.214], [8.645, 7.266, 18.717], [4.639, 0.139, 20.338], [2.917, 7.12, 24.037], [3.244, 1.875, 22.223], [6.656, 4.344, 15.079], [8.494, 8.874, 22.224], [0.838, 8.001, 16.796], [2.918, 3.622, 24.038], [4.679, 7.079, 20.434], [9.608, 0.124, 22.511], [1.803, 4.14, 14.72], [3.464, 0.166, 18.578], [7.156, 7.197, 20.12], [4.357, 0.124, 22.511], [5.726, 0.127, 23.985], [0.523, 5.377, 22.03], [8.494, 1.874, 22.222], [5.726, 7.126, 23.988], [0.796, 9.037, 19.897], [0.522, 8.876, 22.028], [4.624, 1.905, 18.503], [2.099, 1.906, 18.158], [7.023, 5.372, 23.614], [5.773, 8.876, 22.029], [4.823, 5.414, 18.464], [4.299, 5.693, 14.66], [8.168, 3.622, 24.036], [8.593, 0.19, 18.566], [8.622, 3.526, 18.56], [10.457, 6.658, 17.983], [5.07, 10.363, 16.787], [3.469, 2.419, 11.042], [7.215, 8.776, 18.073], [7.876, 4.416, 12.811], [8.672, 3.278, 16.544], [7.204, 3.63, 20.056], [4.789, 0.064, 13.921], [2.81, 5.424, 15.584], [7.456, 1.932, 18.399], [7.334, 9.606, 14.286], [1.996, 0.185, 20.104], [3.096, 4.009, 16.798], [7.602, 1.601, 14.187], [0.485, 6.408, 13.053], [1.89, 7.36, 20.01], [9.225, -0.07, 14.701], [9.84, 4.365, 14.572], [8.656, 6.697, 14.447], [0.754, 6.403, 15.481], [6.477, 9.409, 16.24], [6.214, 0.326, 13.036], [8.093, 3.371, 14.658], [4.712, 3.652, 20.4], [0.708, 3.016, 16.33], [6.38, 6.303, 13.91]]}, "run_times": ["melt and quench of 2 cells with the learned potential PET-MAD, 64 runs (171 atoms): 2,318 to 5,538 s each on 4 vCPUs (AMD EPYC, Intel Xeon).", "r²SCAN relaxation, 128 runs (171 atoms): 137 to 704 s each on 16 vCPUs (AMD EPYC, Intel Xeon).", "HSE06 single point, 4 runs (171 atoms): 494 to 1,164 s each on 16 vCPUs (AMD EPYC, Intel Xeon)."]}